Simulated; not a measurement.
{"formula": "MgCd3Te4", "space_group": "P-43m", "property": "band gap's change with temperature", "method": {"name": "the non-adiabatic theory of Allen, Heine and Cardona, with r²SCAN's electrons and harmonic phonons from displaced atoms in a supercell, and a learned potential's thermal expansion", "program": "VASP 6.6.1, with our DFT code for the Born charges, the electronic permittivity and the expansion's effect on the gap; UPET 0.3.1 for the learned potentials; phonopy 4.13.0 to test the phonons; and our own scripts for the force constants, the longest polar waves, Fröhlich's estimate and the expansion", "known_error": "In our tests on tetrahedral group IV, III–V and II–VI semiconductors, 12 slopes near 300 K were typically 12% off measurement, mostly too gentle, and 15 zero-point shifts 40% off (most against the values in Miglio et al., arXiv:2011.12765), mostly too large in size, but other crystals may err far more: in LiH the method missed nearly all of the gap's measured fall from 0 to 300 K."}, "notes": ["Each shift, and each change of the cell, is from the static crystal, whose atoms are at rest. A band edge's shift is positive upward in energy. The edges' wave vectors are the ground state's, and a real or warm crystal may order its valleys otherwise. Excitons, spin–orbit coupling and the phonons' anharmonicity are left out.", "The thermal expansion is by the quasi-harmonic approximation to first order, in the learned potential PET-OMAD, on a structure that the potential relaxed and DFT didn't. Its strains are put on the cell that is given, and DFT gives their effect on the gap.", "Such potentials' expansions are typically 10 to 20% off measurement, and sometimes far more.", "The phonons were calculated in one supercell, of 64 atoms and with one wave vector for its electrons, and interpolated to a mesh of 14×14×14, with a correction for longer polar waves.", "The interpolation has the atoms' dipoles but not their quadrupoles, which overstates the piezoelectric coupling to sound, and can steepen the gap's fall by a few hundredths of a meV/K.", "With Te, spin–orbit coupling can change an edge and its shift.", "The vibrations are calculated without rVV10, in the cell that was relaxed with it.", "Fröhlich's binding, αħω, is what the field of the polar phonons alone would give a carrier at its band edge, and is only for comparison. Its mass is the square of the mean of √m over directions and over the edge's bands, a polar phonon's energy from the edge.", "The gap at 300 K is the ground state's gap without spin–orbit coupling plus the shift, so it has that gap's error.", "The remaining notes are on the crystal's structure and ground state.", "The gap in r²SCAN+rVV10 is typically 20 to 30% too narrow, by our tests.", "With spin–orbit coupling a gap in r²SCAN+rVV10 is usually too narrow, so it needn't be nearer the real one than the gap without."], "values": {"slope_at_300_K_meV_per_K": -0.44, "zero_point_shift_meV": -59, "shift_at_300_K_meV": -162, "change_from_0_to_300_K_meV": -103, "band_gap_at_300_K_in_r²SCAN+rVV10_eV": 1.46, "by_vibrations_at_a_fixed_lattice": {"slope_at_300_K_meV_per_K": -0.41, "zero_point_shift_meV": -48, "shift_at_300_K_meV": -147}, "by_thermal_expansion": {"slope_at_300_K_meV_per_K": -0.04, "zero_point_shift_meV": -12, "shift_at_300_K_meV": -15}, "valence_edge_at_a_fixed_lattice": {"at": "Γ", "slope_at_300_K_meV_per_K": 0.22, "zero_point_shift_meV": 29, "shift_at_300_K_meV": 80}, "conduction_edge_at_a_fixed_lattice": {"at": "Γ", "slope_at_300_K_meV_per_K": -0.19, "zero_point_shift_meV": -19, "shift_at_300_K_meV": -67}, "frohlich_coupling": {"hole": 0.9, "electron": 0.39}, "frohlich_binding_meV": {"hole": 20, "electron": 9}, "frohlich_mass_m_e": {"hole": 0.66, "electron": 0.13}, "mean_electronic_permittivity": 6.7, "mean_static_permittivity": 9.5, "mean_polar_phonon_meV": 22, "mean_phonon_meV": 14, "rms_displacement_along_one_axis_pm": {"Mg": {"0 K": 6.3, "300 K": 14.1}, "Cd": {"0 K": 4.8, "300 K": 14.9}, "Te": {"0 K": 4.3, "300 K": 12.8}}, "volume_change_in_a_learned_potential_percent": {"0 K": 0.32, "300 K": 0.41}}, "structure": {"cell": {"a": 6.496}, "sites": [["Mg", "1a", 0, 0, 0], ["Cd", "3c", 0, 0.5, 0.5], ["Te", "4e", 0.2472, 0.2472, 0.2472]], "relaxed_in": "r²SCAN+rVV10", "starting_structure": "an ordered model of a disordered alloy, made by putting other elements into a structure from the Materials Project or the Crystallography Open Database and relaxing it with the learned potential PET-OMat"}, "ground_state": {"method": "r²SCAN+rVV10", "program": "our DFT code", "energy_above_hull_meV_per_atom": 2, "band_gap_eV": 1.63, "band_gap_with_spin_orbit_eV": 1.37, "magnetic_order": "none"}, "notes_on_the_results": {"notes": ["A second learned potential, PET-MAD, gives its own expansion, likewise of a structure that it relaxed, which moves the gap by −13 meV at 0 K and −31 meV at 300 K, with a slope of −0.090 meV/K.", "Halving that mesh moves the shifts at 0 and 300 K by 12 and 2 meV, and the slope by 0.04 meV/K.", "In VASP's runs for the vibrations, the gap between the wave vectors of the ground state's edges is 1.65 eV before any shift."]}, "run_times": {"this_property": ["Our DFT code, r²SCAN single point (8 atoms, 54 k-points): 7 s on 4 vCPUs (AMD EPYC).", "Our DFT code, r²SCAN DFPT permittivity and Born charges with their ground state (8 atoms, 54 k-points, 54-point k-mesh for the density and further k-points of its own for the field's response): 72 s on 4 vCPUs (AMD EPYC).", "The learned potential PET-OMAD, relaxation, and quasi-harmonic phonons in supercells (8-atom unit cell): 40 s on 4 vCPUs (Intel Xeon).", "Our DFT code, r²SCAN+rVV10 single point, 7 runs (8 atoms, 128 k-points): 10 to 11 s each on 4 vCPUs (AMD EPYC), summing to 73 s.", "Our DFT code, r²SCAN+rVV10 single point with band energies, 7 runs (8 atoms, 32 k-points, bands at 26 k-points): 10 to 15 s each on 4 vCPUs (AMD EPYC), summing to 91 s.", "The learned potential PET-MAD, relaxation, and quasi-harmonic phonons in supercells (8-atom unit cell): 64 s on 4 vCPUs (Intel Xeon)."]}}